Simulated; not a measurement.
{"property": "capture of carriers at a defect's level", "host": "β-Ga₂O₃", "formula": "Ga2O3", "space_group": "C2/m", "defect": "P on a site of O", "symbol": "P_O", "level": "(+2/+1)", "lies_on": "site 1 of O's 3 kinds (3 Ga at a mean 1.91 Å in the crystal)", "method": "Every value is calculated by DFT, and not measured, in our plane-wave PAW DFT code. Each is under its method's name: the screened hybrid HSE06; DD-r²SCAN, which is r²SCAN with a share of 1/ε∞ = 0.265 of unscreened exact exchange; the middle-range hybrid HISS; or plain r²SCAN, whose gap is too narrow. The cell has 170 sites, on r²SCAN's lattice, with one mean-value k-point and smooth cutoffs centred on 510 eV (HSE06 and HISS) and 540 eV (DD-r²SCAN and r²SCAN). Each charge's start came from a search of many sites, shapes and spins in r²SCAN and HSE06. HSE06 relaxed those starts. To find two states that a downhill path joins, one charge's structure is then given the other charge and relaxed. Each method relaxed both states at those spins, and followed each along the line through the minima, with closed shells kept unpolarised. Lower electronic states were searched for at both minima's structures, and not at the other points. The points take a looser SCF tolerance than the default, which moved a test's energy by under 0.2 meV. Where the carrier leaves its orbital on the defect, the difference of the two curves is extended as a straight line. Levels have Kumagai and Oba's correction (Phys. Rev. B 89, 195205), and count from that method's own band edges. The ions beyond the cell are added, as a second vibration that a point charge displaces, to the relaxation energies, Huang–Rhys factors, light, barriers and cross-sections. Cross-sections follow Alkauskas, Yan and Van de Walle (Phys. Rev. B 90, 075202), on each method's anharmonic curves. All take HSE06's electron–phonon coupling with the bands within 26 meV of the edge, uncorrected for the cell's charge, and a point charge's Sommerfeld factor at HSE06's harmonic mean mass. That analysis is by our own code. There is no spin–orbit coupling, dispersion term, vibrational entropy or narrowing of the gap by vibrations.", "lab_check": {"result": "This kind missed most of the marks that were set before it was compared with measurements. Only its levels passed. The figures are HSE06's, mostly for Si, Ge and GaN, and no gate oxide or silicon nitride was checked.", "levels": "Passed in HSE06 and DD-r²SCAN, and missed in the other two. 55 of 57 were found, and missed by 0.13 eV on average (10% of the gap), and by up to 0.67. DD-r²SCAN's missed by 0.13, HISS's by 0.18 and r²SCAN's by 0.28. Differences within a host missed by 0.14 eV, which is 90% of their mean size, though those over 0.2 eV had the right sign in 93% of pairs. The only three in oxides (Ga₂O₃ and ZnO) were all about 0.4 eV too shallow (34 to 71% of their depth). HSE06's gaps of GaN and AlN are 8% too narrow, and the other hybrids' 5 to 16% too wide. Oxides' gaps may be further off.", "relaxation_energies": "Missed. 20 were too large by 0.17 eV on average (53% of the measured mean), as an offset and not a factor, and the other hybrids' were larger still. In GaN about 0.07 eV of that comes from how the measured ones are defined. Changes within a host were good to 28%, and those over 0.1 eV had the right sign in 96% of pairs. Ten phonon energies were 37% too low, largely as they leave out the ions beyond the cell.", "light": "Missed. All 16 energies were too low, by 0.45 eV on average (17%; DD-r²SCAN's missed by 12% and HISS's by 11%) and by up to 1.3 in ZnO, though changes over 0.2 eV within a host all had the right sign. Ten widths in GaN were within 11% on average, but their order was unreliable.", "cross_sections": "Missed badly. 30 of 44 got a value. The 16 that release under three times their relaxation energy were off by a median factor of 10, and by up to 10⁵. The other 14 were off by a median factor of about 6,000, and by up to 10¹⁰ or more, nearly all too low, as were all 7 at attractive centres.", "barriers": "Missed. The cross-sections' own had a value for only 11, which missed by 0.02 eV on average, or as much as their size. Of the 16 classical barriers on the curves, 8 were under 0.1 eV, and the rest were 0.12 to 2.3 eV. So a high barrier or a small cross-section here doesn't show that the real capture is slow."}, "known_error": "A random sample, of 69 levels of 25 defects, was repeated in HSE06 in a cell about twice as large, at one k-point. In gaps over 2 eV the levels moved by 0.3% of the gap on average, the relaxation energies by 1.5% of their mean and the barriers by 5% of theirs. In narrower gaps those were 1.3%, 7% and 27%, the last mostly in a few cases. Cross-sections typically moved under twofold, but at worst by over 10⁵ (in Ge). By the later, fuller set of those repeats, about one in nine distances between the minima, and one in seven Huang–Rhys factors, moved by 10% or more. Searching 26 crossings in all coordinates changed their barriers by about 20% of their mean, and lowered 5 by over 0.1 eV. In a small cell, VASP's HSE06 repeated 172 sums of the two relaxation energies to 0.3% of their mean in the wider gaps, and to 0.5% in the narrower. In one more it ended in another electronic state, and was 55% higher. A barrier that rests on an extended curve is rough. Searching 47 defects again, with three times the random moves, found a state that was over 0.1 eV lower at 5 of their 154 stable charges (3%), all in oxides.", "definitions": "Q is the mass-weighted distance along the straight line from the higher charge's minimum (x = 0) to the lower's (x = 1). A charge's relaxation energy is its energy at the other's structure above its own minimum. Its phonon energy is from the cell's curvature along Q about that minimum, and its Huang–Rhys factor counts the phonons in its relaxation. A barrier on the curves is the least classical energy at which the two states meet, with the carrier at its band's edge. Tunnelling or a crossing off the line can make a real activation energy far lower, and a repulsive centre's field adds to it. Marcus's is (released − λ)²/4λ, for the mean relaxation energy λ, where the two are within twofold. A capture is inverted if it releases more than the final charge's relaxation energy. Light's energies are vertical ones, between the level and that band's edge. They're given where they lie in the gap and both charges keep the carrier on the defect, and don't show that it glows. A width is at half height, for a Gaussian. It takes one vibration along the line for all those in the cell, and so is narrower than they would give wherever soft and stiff ones both take part. A cross-section is for direct capture by many phonons alone, into one final structure, and is the coefficient over √(3kT/m), with the density-of-states mass. It leaves out capture through excited or hydrogen-like states, other vibrations, Auger capture and light, so a real one can be far larger. The carrier is taken to be in its band, though many oxides trap holes by themselves. A host's atom between the sites, with an empty site beside it, has sometimes just swung aside by about 1 Å, with its bonds whole. A small v is a vacancy.", "notes_with_values_in_HSE06_unless_they_name_another_method": ["In this host HSE06 traps a hole with no defect, about 0.24 eV from its band's edge. So a defect binds one only by as much as its level is deeper than that.", "Some of these results are doubtful; see the notes after them."], "band_gap_eV": {"HSE06": 4.21, "DD-r²SCAN": 5.54, "HISS": 5.39, "r²SCAN": 3.02}, "level_above_valence_band_eV": {"HSE06": 2.13, "DD-r²SCAN": 2.88, "HISS": 2.76, "r²SCAN": 1.33}, "distance_between_the_minima_u½Å": {"HSE06": 3.01, "DD-r²SCAN": 3.16, "HISS": 3.3, "r²SCAN": 2.85}, "longest_move_of_an_atom_Å": {"HSE06": 0.19, "DD-r²SCAN": 0.2, "HISS": 0.21, "r²SCAN": 0.18}, "part_of_each_relaxation_energy_from_ions_beyond_the_cell_eV": 0.3, "states": [{"charge": 2, "net_spin_μB": 1, "structure_in_HSE06": "One P lies 0.76 Å from a 3-fold site of O, with 1 O at 1.63 Å and 2 Ga at 2.24 to 2.38 Å. Of the host's other atoms, these have drawn apart: Ga–O from 1.94 to 2.90 Å.", "relaxation_energy_eV": {"HSE06": 1.15, "DD-r²SCAN": 1.24, "HISS": 1.3, "r²SCAN": 1.03}, "phonon_energy_meV": {"HSE06": 28, "DD-r²SCAN": 28, "HISS": 27, "r²SCAN": 28}, "Huang_Rhys_factor": {"HSE06": 34.0, "DD-r²SCAN": 38.0, "HISS": 40.0, "r²SCAN": 30.0}}, {"charge": 1, "net_spin_μB": 0, "structure_in_HSE06": "One P lies 0.59 Å from a 3-fold site of O, with 1 O at 1.71 Å and 3 Ga at 2.20 to 2.45 Å. Of the host's other atoms, these have drawn apart: Ga–O from 1.94 to 3.03 Å.", "relaxation_energy_eV": {"HSE06": 1.19, "DD-r²SCAN": 1.27, "HISS": 1.33, "r²SCAN": 1.1}, "phonon_energy_meV": {"HSE06": 31, "DD-r²SCAN": 31, "HISS": 30, "r²SCAN": 30}, "Huang_Rhys_factor": {"HSE06": 33.0, "DD-r²SCAN": 36.0, "HISS": 38.0, "r²SCAN": 30.0}}], "electron_capture": {"reaction": "P_O(+2) + e⁻ → P_O(+1)", "centre": "attractive", "energy_released_eV": {"HSE06": 2.08, "DD-r²SCAN": 2.66, "HISS": 2.63, "r²SCAN": 1.69}, "barrier_on_the_curves_eV": {"r²SCAN": 0.08}, "Marcus's_barrier_eV": {"HSE06": 0.18, "DD-r²SCAN": 0.39, "HISS": 0.33, "r²SCAN": 0.09}, "emitted_light_eV": {"HSE06": 0.89, "DD-r²SCAN": 1.39, "HISS": 1.3, "r²SCAN": 0.59}, "its_width_at_0_K_eV": {"HSE06": 0.51, "DD-r²SCAN": 0.52, "HISS": 0.53}, "absorbed_light_that_frees_the_carrier_eV": {"HSE06": 3.22, "DD-r²SCAN": 3.9, "HISS": 3.93, "r²SCAN": 2.72}, "doubts_on_the_cross_section": "An attractive centre often captures much faster through its hydrogen-like states.", "direct_multiphonon_cross_section_at_300_K_cm²": {"HSE06": 1.2e-16, "DD-r²SCAN": 4.1e-19, "HISS": 1.8e-18, "r²SCAN": 1.3e-15}, "its_range_among_the_hybrids_in_decades": 2.5, "in_HSE06": {"coupling_eV_per_u½Å": 0.0083, "coupling_taken_at": "P_O(+1)", "Sommerfeld_factor_at_300_K": 15.0, "coefficient_at_300_K_cm³_per_s": 2.7e-09, "cross_section_cm²": {"150 K": 7e-17, "450 K": 2.2e-16}, "its_activation_energy_near_300_K_eV": 0.03}}, "hole_capture": {"reaction": "P_O(+1) + h⁺ → P_O(+2)", "centre": "repulsive", "energy_released_eV": {"HSE06": 2.13, "DD-r²SCAN": 2.88, "HISS": 2.76, "r²SCAN": 1.33}, "barrier_on_the_curves_eV": {"r²SCAN": 0.03}, "Marcus's_barrier_eV": {"HSE06": 0.2, "DD-r²SCAN": 0.52, "HISS": 0.4, "r²SCAN": 0.02}, "emitted_light_eV": {"HSE06": 0.99, "DD-r²SCAN": 1.64, "HISS": 1.46, "r²SCAN": 0.3}, "its_width_at_0_K_eV": {"HSE06": 0.51, "DD-r²SCAN": 0.52, "HISS": 0.53}, "absorbed_light_that_frees_the_carrier_eV": {"HSE06": 3.32, "DD-r²SCAN": 4.15, "HISS": 4.09, "r²SCAN": 2.44}, "doubts_on_the_cross_section": "A point charge overstates the repulsion of so heavy or weakly screened a carrier.", "direct_multiphonon_cross_section_at_300_K_cm²": {"HSE06": 7.8e-23, "DD-r²SCAN": "under 1e-24", "HISS": "under 1e-24", "r²SCAN": 1.7e-20}, "in_HSE06": {"coupling_eV_per_u½Å": 0.0075, "coupling_taken_at": "P_O(+2)", "Sommerfeld_factor_at_300_K": 1.4e-05, "coefficient_at_300_K_cm³_per_s": 4.7e-16, "cross_section_cm²": {"150 K": "under 1e-24", "450 K": 1.2e-21}, "its_activation_energy_near_300_K_eV": 0.18}}, "agreement_between_methods": {"the_level_lies": {"in the gap's upper half": "HSE06, DD-r²SCAN and HISS", "in the gap's lower half": "r²SCAN"}, "the_lower_barrier_on_the_curves_is": {"the electron's": "HSE06, DD-r²SCAN and HISS", "the hole's": "r²SCAN"}, "the_electron's_capture_is": {"inverted": "HSE06, DD-r²SCAN, HISS and r²SCAN"}, "the_hole's_capture_is": {"inverted": "HSE06, DD-r²SCAN, HISS and r²SCAN"}, "range_of_λ_among_the_hybrids_as_percent_of_its_mean": 12}, "atoms_in_HSE06": {"orbital_that_takes_the_carrier": "By Löwdin's projections at x = 0.5 and one k-point, which can make like atoms differ, it has 52% on P1 (mostly p), 8% on O1 (mostly p), 6% on Ga3 (mostly p) and 5% on O2 (mostly p), and 1% on the half of the atoms that is furthest from the defect.", "bonds_and_near_distances_that_change_most_Å_from_+2_to_+1": ["Ga3–P1 2.781 → 2.449", "Ga4–O1 2.238 → 2.127", "O4–Ga2 2.068 → 2.174", "Ga2–P1 2.377 → 2.274", "O3–Ga5 2.095 → 2.003", "Ga3–O5 1.913 → 1.997"], "columns": "atom | place at x = 0, in Å from the defect's middle | move to x = 1, in Å | moments at x = 0 and 1, in μB | Bader charges likewise", "nearest_atoms": ["P1 | 0.00 0.00 0.00 | 0.10 -0.10 -0.11 | 0.52 0.00 | 0.40 0.00", "O1 | -1.39 0.73 0.44 | 0.03 -0.13 -0.04 | 0.10 0.00 | -1.46 -1.44", "Ga1 | 1.20 -0.31 1.87 | 0.02 0.03 -0.08 | 0.03 0.00 | 1.77 1.74", "Ga2 | 1.00 1.33 -1.70 | 0.00 0.04 0.10 | 0.05 0.00 | 1.91 1.84", "Ga3 | 0.97 -1.97 -1.71 | -0.12 0.05 0.13 | 0.04 0.00 | 1.98 1.91", "O2 | 0.61 2.77 -0.38 | -0.01 0.09 0.02 | 0.06 0.00 | -1.32 -1.34", "O3 | -0.95 -1.84 -2.21 | -0.08 -0.06 -0.07 | 0.04 0.00 | -1.34 -1.35", "Ga4 | -2.19 -0.45 2.17 | 0.05 -0.01 -0.09 | 0.00 0.00 | 2.05 2.05", "O4 | 1.11 -0.33 -2.92 | -0.03 0.00 -0.03 | 0.00 0.00 | -1.34 -1.34", "O5 | 1.11 -3.40 -2.98 | -0.02 0.02 0.05 | 0.00 0.00 | -1.35 -1.35", "Ga5 | -0.81 -3.38 -3.63 | -0.01 0.01 0.00 | 0.00 0.00 | 2.05 2.05"]}, "curves_in_HSE06": {"columns": "x | Q in u½Å | the cell's energy in eV above its own minimum, of P_O(+2) | of P_O(+1). Brackets mark a point that the curve leaves out, as one charge's electrons are changing their state there or before it, and a dash one that wasn't obtained.", "points": ["-1.78 | -5.36 | 2.593 | –", "-1.30 | -3.92 | 1.398 | (3.893)", "-0.85 | -2.56 | 0.598 | 2.759", "-0.41 | -1.23 | 0.139 | 1.690", "0.00 | 0.00 | 0.000 | 0.889", "0.25 | 0.75 | 0.052 | 0.514", "0.50 | 1.50 | 0.210 | 0.235", "0.75 | 2.25 | 0.474 | 0.061", "1.00 | 3.01 | 0.848 | 0.000", "1.38 | 4.16 | 1.638 | 0.155", "1.74 | 5.24 | 2.637 | 0.622", "2.09 | 6.29 | (3.790) | 1.426", "2.44 | 7.33 | – | 2.632"]}, "host_crystal": {"primitive_cell_Å": ["0.0000 3.0398 0.0000", "-1.3888 0.0000 5.6410", "6.1283 -1.5199 0.0022"], "supercell_matrix": [[-2, -2, -1], [-4, 1, 0], [1, -1, -2]], "nearest_image_Å": 12.6, "means_over_directions_in_r²SCAN": {"optical_permittivity": 3.78, "static_permittivity": 11.0, "mean_longitudinal_optical_phonon_meV": 80}, "masses_of_one_band_and_valley_in_HSE06": {"electron": {"density_of_states": 0.27, "harmonic_mean": 0.27}, "hole": {"density_of_states": 3.7, "harmonic_mean": 3.6}}}, "notes_on_the_results": {"notes_with_values_in_HSE06_unless_they_name_another_method": ["P_O(+2) is never the lowest charge (a negative U), by at least 0.75 eV: +3 and +1 are equal at 2.53 eV from the valence band's edge, though their lowest states and its own aren't all on one kind of site.", "This P_O(+1) lies 0.36 eV above the lowest that was found at that charge, which lies on site 3 of O's 3 kinds (3 Ga at a mean 1.87 Å in the crystal). The level between the two charges' lowest states, which needs a change of site, is at 1.78 eV from the valence band's edge."]}, "run_times": ["HSE06 relaxation and search for lower electronic states in our DFT code, 4 runs (170 atoms): 20 to 37 s each on one H100.", "HSE06 in our DFT code: both charges' relaxations, the points of both curves, and the searches for lower electronic states (170 atoms): 179 s on one H100.", "HSE06 relaxation of the perfect supercell, and band edges in the primitive cell, in our DFT code (170 atoms): 19 s on one H200.", "HSE06 electron–phonon couplings with the band edges in our DFT code (170 atoms): 168 s on one H100.", "DD-r²SCAN in our DFT code: both charges' relaxations, the points of both curves, and the searches for lower electronic states (170 atoms): 249 s on one H100.", "DD-r²SCAN relaxation of the perfect supercell, and band edges in the primitive cell, in our DFT code (170 atoms): 17 s on one H200.", "HISS in our DFT code: both charges' relaxations, the points of both curves, and the searches for lower electronic states (170 atoms): 235 s on one H100.", "HISS relaxation of the perfect supercell, and band edges in the primitive cell, in our DFT code (170 atoms): 51 s on one H200.", "r²SCAN in our DFT code: both charges' relaxations, the points of both curves, and the searches for lower electronic states (170 atoms): 906 s on 32 vCPUs (AMD EPYC 9755).", "r²SCAN relaxation of the perfect supercell, and band edges in the primitive cell, in our DFT code (170 atoms): 20 s on 32 vCPUs (AMD EPYC)."]}